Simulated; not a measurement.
{"defect": "interstitial O", "place": "7.5 Å into the bixbyite In₂O₃ from interface 1, bixbyite In₂O₃(001) under amorphous Al₂O₃", "stack": "amorphous Al₂O₃ on bixbyite In₂O₃(001)", "series": ["interstitial O in a stack of amorphous Al₂O₃ on bixbyite In₂O₃(001), by its depth at interface 2, bixbyite In₂O₃(001) over amorphous Al₂O₃"], "model": "The clean cell has 230 atoms and is 10.2 × 10.2 Å in the plane. It repeats 15 Å of bixbyite In₂O₃ and 12 Å of amorphous Al₂O₃, with no vacuum. The periodic stack has 15 Å of bixbyite In₂O₃(001), at its own lattice, and 12 Å of amorphous Al₂O₃, with two abrupt interfaces and no hydrogen. The glass was melted and quenched between the crystal's faces, with springs to keep the crystal whole, on the learned potential NEP89, and then annealed on the learned potential PET-MAD, while a restraint kept the layers from polarising along the normal. This one was chosen from 8 that r²SCAN relaxed, by their energies, gaps, built-in fields and odd coordinations. r²SCAN aged it by keeping whichever of 140 local disturbances lowered it, and relaxed its atoms and its period. It is one model of many possible local structures. The disorder of so small a cell leaves a built-in field of about 0.5 V/nm in the film, in HSE06, which shifts its levels with depth.", "method": "Plane-wave PAW DFT in our DFT code, with waves that fade out about a cutoff of 510 eV and end at 561, the one k-point (¼, ¼, ¼) and 0.01 eV of Gaussian smearing. The meta-GGA r²SCAN and the screened hybrid HSE06 each relaxed all the atoms, at a fixed lattice. The learned potential PET-MAD, which knows no charge, relaxed 76 starts near this site and proposed 30 forms. Rough neutral single points, and then the relaxed states' orbitals, suggested which charges could be stable with the Fermi level between about 0.0 and 2.8 eV on HSE06's scale below. No charge past ±4 was tried, nor past ±2 in a cell that differs from the clean one only by an O atom or an added H. r²SCAN relaxed the likeliest forms, and some that were built by rule, with the charge +2, +1, 0, −1 or −2. In each charge that it held, it also relaxed any new form among the lowest two that another learned potential found from those forms and 32 or more distortions. That search had two rounds, whose starts and forms are counted together, repeats included. The second had more and other distortions, and handed up to twice as many forms to r²SCAN. HSE06 relaxed the lowest of them and further starts, with the charge +2, +1, 0, −1 or −2. Each charge's lowest state was then solved again, in every functional, with a free spin and a search for lower electronic states. A charge counts only if it stays at the defect. Its periodic images are removed by this study's own solution of Komsa and Pasquarello's model, with a Gaussian charge and a fitted dipole between layers of calculated permittivity, lined up at the far atoms. As a check, HSE06 relaxed each state again in a cell of twice the area, without that search. A layer's band edges are calculated apart, in the same functional on a k-mesh, and lined up by the potential at its inner atoms. They are the bulk material's, and lack a thin layer's confinement, though a monolayer's are those of the lone sheet. A crystal's have r²SCAN's shift from spin–orbit coupling, which nothing else has, and a glass's lie in the tails of its bands. No energy has vibrations or temperature.", "known_errors": "Against 10 measured levels of dangling bonds at Si and SiC under SiO₂, HSE06 was 0.58 eV off on average (28% of the gap). That failed our check, as it did no better between like cases than predicting no change. On Si its +1/0 levels were on average 0.31 eV too low (28%), and its 0/−1 levels 0.13 eV too high (12%). On SiC those of a C adatom over a second-layer C, which may not be the measured centre, were 2.01 eV too high (62%). Against 46 measured levels of main-group defects in bulk crystals, placed in the middle of such stacks' channels, HSE06 gave a value for 43, and was 0.13 eV off on average (7% of the gap). That missed our marks, but beat predicting no change between like cases. Against 24 measured levels of transition metals placed likewise, HSE06 was 0.18 eV off on average (13% of the gap). That passed our check. Against 9 measured levels in insulators, which are less surely assigned, HSE06 gave a value for 7, and was 0.54 eV off on average (8% of the insulator's calculated gap), mostly too low. That missed our marks, but beat predicting no change between like cases. Against 36 measured valence offsets at insulators, HSE06 was 0.73 eV off on average (36% of their size), mostly too low. That missed our marks, but beat predicting no change between like cases. HSE06's isotropic hyperfine couplings were a median of 22% from 9 measured ones. That missed our marks, but beat predicting no change between like cases. A 4×4 k-mesh moved r²SCAN's formation energies of seven defects by up to 0.03 eV (about 1%) in a stack on Si that is 12 Å wide, and a Si vacancy's by 0.18 eV (about 5%) in one of 11 Å. The search for forms had one round unless the method says two, and it can miss a lower one, above all in a glass. After one round, a harder search put some charge over 0.1 eV lower in r²SCAN in 18 of 70 random defects, by 0.55 eV on average (19% of those formation energies) and up to 1.3. After two, a third round did so in 8 of 50 others, by 0.47 eV on average (23% of those formation energies) and up to 1.0. A state with fewer than two unpaired electrons had our DFT code's light search for lower electronic states, and its standard one lowered none of 180 such states. In 139 defects, VASP's r²SCAN levels on the same structures differed by 0.02 eV on average (0.8% of the first layer's HSE06 gap).", "notes": ["In HSE06's charge −1 and −2 the added atom has displaced one of the stack's own, which leaves O78 as the interstitial. ", "A cell of twice the area moves HSE06's energy of charge +2 by +0.22 eV, so the values aren't converged to better than that.", "In charge −1 it lies 2.5 Å into the bixbyite In₂O₃ from interface 2, bixbyite In₂O₃(001) over amorphous Al₂O₃.", "In charge −2 it lies 2.6 Å into the bixbyite In₂O₃ from interface 2, bixbyite In₂O₃(001) over amorphous Al₂O₃.", "At a level outside the gap of bixbyite In₂O₃, one of the two charges would in time give its carrier to those bands. It stays at the defect here, since this thin cell's gap is wider or its own atoms hold it."], "conventions": "Edges, levels and orbitals count from each functional's own valence edge of bixbyite In₂O₃, where that layer comes nearest to the defect. A formation energy has the Fermi level there, and exchanges atoms with O₂ molecules. Atoms keep their numbers in the clean stack. The near atoms' places count from the defect's centre, with z across the layers. Each is at its periodic image nearest that, so a bond may cross the cell's edge. An IAO charge is an atom's charge in our DFT code's intrinsic atomic orbitals. A distortion includes any shift of whole layers against each other, which so small a cell can exaggerate.", "band_edges_eV": {"HSE06": {"bixbyite In₂O₃": {"valence": 0.0, "conduction": 2.6}, "amorphous Al₂O₃": {"valence": -0.1, "conduction": 5.34}}, "HISS": {"bixbyite In₂O₃": {"valence": 0.0, "conduction": 3.55}, "amorphous Al₂O₃": {"valence": -0.18, "conduction": 6.33}}, "TASK": {"bixbyite In₂O₃": {"valence": 0.0, "conduction": 2.67}, "amorphous Al₂O₃": {"valence": -0.05, "conduction": 6.06}}, "r²SCAN": {"bixbyite In₂O₃": {"valence": 0.0, "conduction": 1.67}, "amorphous Al₂O₃": {"valence": 0.02, "conduction": 4.39}}, "G₀W₀ from HSE06, in the bulk crystal, on HSE06's scale, with no like correction to the defect's levels": {"known_error": "G₀W₀'s edges aren't shown to be better than the hybrids'. It has no vertex terms or vibrations, its gap of Si is 1.41 eV, or 26% over the 1.12 measured at room temperature, and a start from r²SCAN made seven crystals' gaps 6 to 15% narrower.", "bixbyite In₂O₃": {"valence": -0.86, "conduction": 2.54}}}, "lowest held charges as the Fermi level rises through the gap of bixbyite In₂O₃": {"HSE06": ["+2", "+1", "0", "−2"], "HISS": ["+2", "+1", "0", "−2"], "TASK": ["+1", "0", "−2"]}, "charge_transition_levels": [{"charges": "+2/+1", "eV": {"HSE06": 0.97, "HISS": 1.44, "TASK": -0.11}, "against bixbyite In₂O₃": {"in the gap": ["HSE06", "HISS"], "under the valence edge": ["TASK"]}, "in_HSE06": {"both_charges_can_be_the_lowest": true, "mass_weighted_distortion_angstrom_root_u": 9.2, "note": "The two charges differ in their bonds, so the distortion and any relaxation energy include that rebonding, which may have a barrier.", "from the edges of bixbyite In₂O₃, eV": {"over_valence": 0.97, "under_conduction": 1.63}, "from the edges of amorphous Al₂O₃, eV": {"over_valence": 1.06, "under_conduction": 4.38}, "eV in a cell of twice the area": 0.76}}, {"charges": "+1/0", "eV": {"HSE06": 1.12, "HISS": 1.53, "TASK": 0.43}, "against bixbyite In₂O₃": {"in the gap": ["HSE06", "HISS", "TASK"]}, "in_HSE06": {"both_charges_can_be_the_lowest": true, "mass_weighted_distortion_angstrom_root_u": 3.3, "note": "The two charges differ in their bonds, so the distortion and any relaxation energy include that rebonding, which may have a barrier.", "from the edges of bixbyite In₂O₃, eV": {"over_valence": 1.12, "under_conduction": 1.48}, "from the edges of amorphous Al₂O₃, eV": {"over_valence": 1.21, "under_conduction": 4.22}, "at the fixed atoms of charge +1": {"vertical_level_eV": 2.69, "relaxation_energy_eV": 1.58}, "eV in a cell of twice the area": 1.1}}, {"charges": "0/−1", "eV": {"HSE06": 2.88, "HISS": 3.52, "TASK": 1.94, "r²SCAN": 1.81}, "against bixbyite In₂O₃": {"over the conduction edge": ["HSE06", "r²SCAN"], "in the gap": ["HISS", "TASK"]}, "in_HSE06": {"both_charges_can_be_the_lowest": false, "mass_weighted_distortion_angstrom_root_u": 17.2, "note": "The two charges differ in their bonds, so the distortion and any relaxation energy include that rebonding, which may have a barrier.", "from the edges of bixbyite In₂O₃, eV": {"over_valence": 2.88, "under_conduction": -0.27}, "from the edges of amorphous Al₂O₃, eV": {"over_valence": 2.97, "under_conduction": 2.47}, "at the fixed atoms of charge −1": {"vertical_level_eV": 0.54, "relaxation_energy_eV": 2.34}, "eV in a cell of twice the area": 2.86}}, {"charges": "0/−2", "eV": {"HSE06": 2.42, "HISS": 2.96, "TASK": 1.66, "r²SCAN": 1.59}, "against bixbyite In₂O₃": {"in the gap": ["HSE06", "HISS", "TASK", "r²SCAN"]}, "in_HSE06": {"both_charges_can_be_the_lowest": true, "mass_weighted_distortion_angstrom_root_u": 17.6, "note": "The two charges differ in their bonds, so the distortion and any relaxation energy include that rebonding, which may have a barrier.", "from the edges of bixbyite In₂O₃, eV": {"over_valence": 2.42, "under_conduction": 0.18}, "from the edges of amorphous Al₂O₃, eV": {"over_valence": 2.52, "under_conduction": 2.92}, "eV in a cell of twice the area": 2.4}}, {"charges": "−1/−2", "eV": {"HSE06": 1.97, "HISS": 2.4, "TASK": 1.38, "r²SCAN": 1.37}, "against bixbyite In₂O₃": {"in the gap": ["HSE06", "HISS", "TASK", "r²SCAN"]}, "in_HSE06": {"both_charges_can_be_the_lowest": false, "mass_weighted_distortion_angstrom_root_u": 4.1, "note": "The two charges differ in their bonds, so the distortion and any relaxation energy include that rebonding, which may have a barrier.", "from the edges of bixbyite In₂O₃, eV": {"over_valence": 1.97, "under_conduction": 0.63}, "from the edges of amorphous Al₂O₃, eV": {"over_valence": 2.06, "under_conduction": 3.38}, "at the fixed atoms of charge −1": {"vertical_level_eV": 3.39, "relaxation_energy_eV": 1.43}, "at the fixed atoms of charge −2": {"vertical_level_eV": 0.94, "relaxation_energy_eV": 1.03}, "eV in a cell of twice the area": 1.93}}], "U = E(q+1) + E(q−1) − 2E(q), in eV, by q": {"+1": {"HSE06": 0.15, "HISS": 0.09, "TASK": 0.53}, "0": {"HSE06": 1.76, "HISS": 1.99, "TASK": 1.52}, "−1": {"HSE06": -0.91, "HISS": -1.11, "TASK": -0.56, "r²SCAN": -0.43}}, "charge_states": [{"charge": "+2", "formation_energy_eV": {"HSE06": -0.34, "HISS": -1.36}, "in_HSE06": {"net_spin_moment_mu_B": 0, "atoms": [{"atom": "O231", "bonds_angstrom": {"O57": 1.4, "O63": 1.422, "In27": 2.457}, "bond_angles_degrees": [105.2, 105.5, 146.3], "iao_charge": -0.01}, {"atom": "In16", "bonds_angstrom": {"O93": 2.068, "O96": 2.069, "O77": 2.163, "O62": 2.187, "O80": 2.202}, "iao_charge": 1.24, "iao_charge_in_the_clean_stack": 1.23}, {"atom": "O63", "bonds_angstrom": {"O231": 1.422, "In24": 2.238, "In22": 2.366, "In13": 2.429}, "bond_angles_degrees": [86.8, 94.6, 96.3, 106.7, 123.4, 139.4], "iao_charge": -0.41, "iao_charge_in_the_clean_stack": -0.81}, {"atom": "In27", "bonds_angstrom": {"O84": 2.095, "O68": 2.111, "O53": 2.117, "O71": 2.151, "O50": 2.226, "O231": 2.457}, "iao_charge": 1.23, "iao_charge_in_the_clean_stack": 1.23}, {"atom": "O57", "bonds_angstrom": {"O231": 1.4, "In18": 2.199, "In24": 2.228}, "bond_angles_degrees": [87.6, 102.2, 156.5], "iao_charge": -0.41, "iao_charge_in_the_clean_stack": -0.82}, {"atom": "Al128", "bonds_angstrom": {"O221": 1.748, "O213": 1.79, "O196": 1.804, "O228": 1.821}, "bond_angles_degrees": [95.2, 95.2, 101.0, 105.4, 127.3, 136.8], "iao_charge": 1.36, "iao_charge_in_the_clean_stack": 1.32}, {"atom": "O204", "bonds_angstrom": {"Al150": 1.8, "Al157": 1.899, "Al139": 1.988}, "bond_angles_degrees": [91.4, 97.1, 164.8], "iao_charge": -0.89, "iao_charge_in_the_clean_stack": -0.88}, {"atom": "Al133", "bonds_angstrom": {"O180": 1.875, "O217": 1.88, "O210": 1.922, "O165": 1.976, "O221": 1.978, "O230": 2.142}, "iao_charge": 1.33, "iao_charge_in_the_clean_stack": 1.32}], "new_bonds_angstrom": {"In3–O212": 2.48, "In27–O231": 2.46, "O57–O231": 1.4, "O63–O231": 1.42, "Al133–O230": 2.14, "Al139–O204": 1.99}, "broken_bonds_angstrom": {"In16–O63": 3.0, "In27–O57": 3.14, "Al128–O204": 2.79, "Al133–O196": 2.94}, "largest_move_of_a_host_atom_angstrom": {"within 5 Å": 0.64, "beyond": 0.58}, "included_correction_for_periodic_images_eV": 0.18, "near_atoms_angstrom": {"O231": [-0.09, 0.58, -0.79], "O57": [1.1, -0.14, -0.94], "O63": [-0.95, 0.12, -1.83], "In27": [0.04, 1.59, 1.45], "In24": [-0.15, -1.93, -1.41], "O71": [1.32, 0.03, 2.21], "In25": [2.41, -1.19, 0.91], "O53": [-1.45, 2.45, 0.22], "O68": [-1.43, 0.44, 2.44], "O49": [-1.76, -2.31, -0.03], "O55": [1.06, -2.74, 0.12], "O50": [1.39, 2.7, 0.07], "In18": [2.55, 1.46, -1.34], "In32": [-2.73, -1.15, 1.57], "In22": [-2.8, 1.48, -1.26], "O52": [-3.69, -0.03, 0.05], "O78": [1.12, 2.37, -2.7], "In13": [-0.37, 1.4, -3.81], "O84": [0.99, 2.82, 2.86], "O80": [-1.41, -2.77, -2.87], "O77": [-3.89, 0.3, -2.68], "In16": [-2.84, -1.3, -3.68], "O93": [-1.62, -0.05, -4.79], "O62": [-4.16, -2.44, -2.37], "O96": [-3.71, -2.43, -5.18], "Al139": [-2.95, 3.42, -9.08], "O180": [-2.35, 4.9, 10.08], "O204": [-2.56, 3.12, -11.0], "Al157": [-3.47, 1.46, -11.17], "O217": [-1.19, -3.27, 11.4], "O228": [-3.01, -4.2, -11.35], "O210": [-1.17, 3.25, 12.19], "O230": [0.57, -4.99, 11.7], "Al133": [-1.57, -5.07, 11.78], "Al150": [-1.75, 2.88, -12.6], "O221": [-3.17, -4.23, 12.59], "O165": [-0.99, 5.02, -12.9], "O213": [4.63, 4.84, -12.16], "O196": [-3.55, 3.38, 13.12], "Al128": [-3.81, 4.98, -12.66]}}, "change of HSE06's formation energy in a cell of twice the area, eV": 0.22}, {"charge": "+1", "formation_energy_eV": {"HSE06": 0.63, "HISS": 0.08}, "in_HSE06": {"net_spin_moment_mu_B": 1, "atoms": [{"atom": "O231", "bonds_angstrom": {"O57": 1.309, "In27": 2.19, "In24": 2.353}, "bond_angles_degrees": [70.0, 119.8, 169.2], "iao_charge": -0.15}, {"atom": "O57", "bonds_angstrom": {"O231": 1.309, "In18": 2.214, "In24": 2.268}, "bond_angles_degrees": [77.1, 124.7, 152.4], "iao_charge": -0.23, "iao_charge_in_the_clean_stack": -0.82}, {"atom": "In25", "bonds_angstrom": {"O72": 2.063, "O71": 2.109, "O56": 2.184, "O59": 2.198, "O55": 2.203}, "iao_charge": 1.22, "iao_charge_in_the_clean_stack": 1.22}, {"atom": "In27", "bonds_angstrom": {"O84": 2.076, "O53": 2.116, "O68": 2.121, "O231": 2.19, "O71": 2.225, "O50": 2.237}, "iao_charge": 1.22, "iao_charge_in_the_clean_stack": 1.23}], "new_bonds_angstrom": {"In24–O231": 2.35, "In27–O231": 2.19, "O57–O231": 1.31}, "broken_bonds_angstrom": {"In25–O57": 2.55, "In27–O57": 3.06}, "largest_move_of_a_host_atom_angstrom": {"within 5 Å": 0.52, "beyond": 0.1}, "hirshfeld_spins": {"O231": 0.53, "O57": 0.37}, "hyperfine_couplings_MHz": [{"atom": "O231", "isotope": "O-17", "isotropic": -52.5, "principal_values": [-253.8, 46.6, 49.6]}, {"atom": "O57", "isotope": "O-17", "isotropic": -37.5, "principal_values": [-179.2, 31.4, 35.4]}, {"atom": "O71", "isotope": "O-17", "isotropic": -0.9, "principal_values": [-7.7, 2.2, 2.9]}, {"atom": "O53", "isotope": "O-17", "isotropic": -1.6, "principal_values": [-5.9, 0.4, 0.6]}], "localised_orbitals": [{"eV": 2.06, "spin": "down", "filling": 0.0, "share_on_the_near_atoms": 0.97, "largest_shares": {"O231": 0.51, "O57": 0.35}}], "included_correction_for_periodic_images_eV": 0.07, "near_atoms_angstrom": {"O231": [0.04, 0.09, -0.05], "O57": [1.06, -0.05, -0.85], "In27": [0.07, 1.63, 1.5], "In24": [-0.29, -1.77, -1.46], "O63": [-1.31, -0.08, -2.28], "O71": [1.4, 0.03, 2.3], "O53": [-1.4, 2.4, 0.19], "O55": [1.01, -2.63, 0.08], "O68": [-1.39, 0.43, 2.46], "In25": [2.45, -1.21, 0.95], "O49": [-1.8, -2.35, -0.01], "O50": [1.4, 2.74, 0.09], "In18": [2.55, 1.53, -1.3], "In22": [-2.7, 1.36, -1.3], "In32": [-2.71, -1.16, 1.57], "O52": [-3.69, -0.05, 0.06], "O56": [3.69, 0.39, 0.12], "O78": [1.09, 2.35, -2.67], "O84": [1.04, 2.84, 2.89], "O59": [3.8, -2.37, -0.33], "O72": [3.37, -2.28, 2.45]}}, "change of HSE06's formation energy in a cell of twice the area, eV": 0.01}, {"charge": "0", "formation_energy_eV": {"HSE06": 1.75, "HISS": 1.61, "r²SCAN": 1.61}, "in_HSE06": {"net_spin_moment_mu_B": 0, "atoms": [{"atom": "O231", "bonds_angstrom": {"O57": 1.456, "In27": 2.091, "In24": 2.182}, "bond_angles_degrees": [72.9, 111.9, 174.9], "iao_charge": -0.46}, {"atom": "In27", "bonds_angstrom": {"O231": 2.091, "O84": 2.115, "O53": 2.128, "O68": 2.139, "O50": 2.242, "O71": 2.246}, "iao_charge": 1.23, "iao_charge_in_the_clean_stack": 1.23}, {"atom": "O57", "bonds_angstrom": {"O231": 1.456, "In18": 2.13, "In25": 2.203, "In24": 2.239}, "bond_angles_degrees": [68.7, 98.6, 104.8, 105.2, 123.5, 145.0], "iao_charge": -0.44, "iao_charge_in_the_clean_stack": -0.82}], "new_bonds_angstrom": {"In24–O231": 2.18, "In27–O231": 2.09, "O57–O231": 1.46}, "broken_bonds_angstrom": {"In27–O57": 2.96}, "largest_move_of_a_host_atom_angstrom": {"within 5 Å": 0.5, "beyond": 0.06}, "localised_orbitals": [{"eV": 0.17, "spin": "both", "filling": 1.0, "share_on_the_near_atoms": 0.71, "largest_shares": {"O231": 0.25, "O57": 0.19, "O53": 0.06, "O49": 0.05}}, {"eV": 0.39, "spin": "both", "filling": 1.0, "share_on_the_near_atoms": 0.83, "largest_shares": {"O231": 0.42, "O57": 0.22}}], "included_correction_for_periodic_images_eV": 0.0, "near_atoms_angstrom": {"O231": [0.0, 0.0, 0.0], "O57": [1.26, -0.17, -0.71], "In27": [0.1, 1.53, 1.42], "In24": [-0.25, -1.66, -1.39], "O63": [-1.3, -0.06, -2.33], "O71": [1.44, 0.0, 2.38], "O53": [-1.4, 2.41, 0.19], "In25": [2.4, -1.18, 0.89], "O68": [-1.4, 0.43, 2.49], "O55": [1.01, -2.74, 0.08], "O49": [-1.81, -2.36, 0.01], "O50": [1.41, 2.74, 0.07], "In18": [2.5, 1.46, -1.3], "In22": [-2.65, 1.35, -1.28], "In32": [-2.68, -1.16, 1.57], "O52": [-3.64, -0.05, 0.06], "O78": [1.08, 2.35, -2.69], "O84": [1.01, 2.79, 2.85]}}, "change of HSE06's formation energy in a cell of twice the area, eV": -0.01, "higher_forms_without_the_electronic_search": {"r²SCAN": [{"eV_higher": 0.06, "net_spin_moment_mu_B": 0, "new_bonds_angstrom": {"In18–O231": 2.18, "In24–O231": 2.13, "In25–O231": 2.22, "In27–O231": 2.26, "In31–O57": 2.24, "O50–O57": 1.49}, "broken_bonds_angstrom": {"In18–O50": 3.21, "In24–O57": 4.75, "In25–O57": 3.76, "In27–O50": 2.82}}, {"eV_higher": 0.18, "net_spin_moment_mu_B": 0, "new_bonds_angstrom": {"In13–O231": 2.07, "In24–O231": 2.13, "O63–O231": 1.49}, "broken_bonds_angstrom": {"In13–O63": 2.91}}, {"eV_higher": 0.22, "net_spin_moment_mu_B": 0, "new_bonds_angstrom": {"In13–O231": 2.19, "In18–O231": 2.13, "In19–O231": 2.22, "O78–O231": 1.49}, "broken_bonds_angstrom": {"In18–O78": 3.21, "In19–O78": 2.82}}, {"eV_higher": 0.79, "net_spin_moment_mu_B": 0, "new_bonds_angstrom": {"In16–O231": 2.11, "In24–O231": 2.01, "O63–O231": 1.44}, "broken_bonds_angstrom": {"In16–O63": 3.11, "In24–O63": 2.79}}, {"eV_higher": 1.07, "net_spin_moment_mu_B": 2, "new_bonds_angstrom": {"In1–O78": 2.17, "In3–O78": 2.31, "In13–O231": 2.12, "In15–O231": 2.26, "In18–O231": 2.11, "In19–O231": 2.16, "Al137–O220": 2.09}, "broken_bonds_angstrom": {"In13–O78": 2.54, "In18–O78": 4.13, "In19–O78": 4.25}}, {"eV_higher": 1.13, "net_spin_moment_mu_B": 2, "new_bonds_angstrom": {"In18–O231": 2.12, "In24–O231": 2.18, "In25–O231": 2.19, "In27–O231": 2.4, "In32–O57": 2.25}, "broken_bonds_angstrom": {"In18–O57": 4.23, "In25–O57": 3.29}}]}}, {"charge": "−1", "formation_energy_eV": {"HSE06": 4.62, "HISS": 5.12, "r²SCAN": 3.42}, "in_HSE06": {"net_spin_moment_mu_B": 1, "atoms": [{"atom": "O231", "bonds_angstrom": {"In18": 2.092, "In13": 2.113, "In19": 2.142, "In15": 2.283}, "bond_angles_degrees": [99.1, 100.1, 103.7, 106.4, 115.5, 128.2], "iao_charge": -0.82}, {"atom": "O78", "bonds_angstrom": {"In1": 2.142, "In3": 2.151, "In15": 2.215}, "bond_angles_degrees": [106.2, 110.2, 121.2], "iao_charge": -0.55, "iao_charge_in_the_clean_stack": -0.81}, {"atom": "O94", "bonds_angstrom": {"In6": 2.135, "In15": 2.181, "In11": 2.231, "In1": 2.304}, "bond_angles_degrees": [95.2, 96.5, 101.1, 109.4, 115.6, 133.1], "iao_charge": -0.73, "iao_charge_in_the_clean_stack": -0.81}, {"atom": "In13", "bonds_angstrom": {"O231": 2.113, "O90": 2.131, "O107": 2.206, "O63": 2.236, "O93": 2.24, "O75": 2.262}, "iao_charge": 1.23, "iao_charge_in_the_clean_stack": 1.22}, {"atom": "In18", "bonds_angstrom": {"O231": 2.092, "O56": 2.158, "O64": 2.182, "O57": 2.194, "O76": 2.207, "O50": 2.21}, "iao_charge": 1.22, "iao_charge_in_the_clean_stack": 1.22}, {"atom": "In19", "bonds_angstrom": {"O60": 2.134, "O61": 2.138, "O231": 2.142, "O75": 2.198, "O50": 2.227, "O53": 2.23}, "iao_charge": 1.22, "iao_charge_in_the_clean_stack": 1.22}], "new_bonds_angstrom": {"In1–O78": 2.14, "In3–O78": 2.15, "In13–O231": 2.11, "In15–O231": 2.28, "In18–O231": 2.09, "In19–O231": 2.14, "Al137–O220": 2.07}, "broken_bonds_angstrom": {"In13–O78": 2.53, "In18–O78": 4.17, "In19–O78": 4.19}, "largest_move_of_a_host_atom_angstrom": {"within 5 Å": 2.4, "beyond": 0.4}, "hirshfeld_spins": {"O78": 0.61, "O94": 0.26}, "hyperfine_couplings_MHz": [{"atom": "O78", "isotope": "O-17", "isotropic": -39.9, "principal_values": [-251.2, 65.0, 66.5]}, {"atom": "O94", "isotope": "O-17", "isotropic": -58.0, "principal_values": [-150.8, -12.0, -11.1]}, {"atom": "In13", "isotope": "In-115", "isotropic": -103.0, "principal_values": [-105.2, -103.3, -100.6]}, {"atom": "O107", "isotope": "O-17", "isotropic": -15.0, "principal_values": [-36.0, -4.6, -4.4]}], "localised_orbitals": [{"eV": 3.22, "spin": "down", "filling": 0.0, "share_on_the_near_atoms": 0.86, "largest_shares": {"O78": 0.52, "O94": 0.22}}], "included_correction_for_periodic_images_eV": 0.02, "near_atoms_angstrom": {"O57": [0.97, 0.0, -0.3], "In27": [0.21, 1.36, 1.27], "In24": [-0.13, -1.52, -1.32], "O63": [-1.26, 0.0, -2.25], "O53": [-1.35, 2.32, 0.17], "O68": [-1.35, 0.39, 2.42], "In25": [2.38, -1.19, 0.88], "O71": [1.43, -0.06, 2.44], "O49": [-1.72, -2.3, 0.02], "O55": [1.04, -2.76, 0.1], "In18": [2.43, 1.34, -1.25], "O50": [1.44, 2.77, 0.11], "In22": [-2.66, 1.37, -1.31], "In32": [-2.69, -1.18, 1.58], "O231": [1.03, 2.27, -2.5], "O52": [-3.64, -0.05, 0.07], "In19": [-0.14, 3.55, -1.25], "O56": [3.76, 0.37, 0.14], "In13": [-0.39, 1.37, -3.78], "O75": [-1.69, 2.81, -2.62], "O76": [3.41, -0.07, -2.64], "O90": [1.08, 0.22, -4.81], "O64": [3.82, 2.69, -2.26], "O60": [-1.28, -5.06, -0.31], "O93": [-1.72, 0.03, -4.98], "O61": [0.95, 5.07, -2.27], "In15": [2.37, 3.85, -3.47], "O78": [1.36, 2.68, -5.05], "O107": [-1.19, 2.72, -5.33], "In11": [4.65, 1.35, -3.83], "O94": [3.59, 2.92, -5.02], "In1": [2.48, 1.43, -6.39], "In3": [0.16, 4.07, -6.17], "In6": [4.9, 3.69, -6.51]}}, "change of HSE06's formation energy in a cell of twice the area, eV": -0.02, "higher_forms_without_the_electronic_search": {"HSE06": [{"eV_higher": 0.06, "net_spin_moment_mu_B": 1, "new_bonds_angstrom": {"In18–O231": 2.08, "In24–O231": 2.16, "In25–O231": 2.13, "In32–O57": 2.39}, "broken_bonds_angstrom": {"In18–O57": 3.96, "In25–O57": 3.44}}], "r²SCAN": [{"eV_higher": 0.1, "net_spin_moment_mu_B": 1, "new_bonds_angstrom": {"In18–O231": 2.09, "In24–O231": 2.18, "In25–O231": 2.16, "In32–O57": 2.33}, "broken_bonds_angstrom": {"In18–O57": 4.03, "In25–O57": 3.56}}, {"eV_higher": 0.14, "net_spin_moment_mu_B": 1, "new_bonds_angstrom": {"In22–O231": 2.4, "In24–O231": 2.18, "In27–O231": 2.31, "In32–O231": 2.16}}, {"eV_higher": 0.2, "net_spin_moment_mu_B": 1, "new_bonds_angstrom": {"In3–O78": 2.2, "In13–O231": 2.13, "In18–O231": 2.06, "In19–O231": 2.14}, "broken_bonds_angstrom": {"In18–O78": 3.84, "In19–O78": 3.1}}]}}, {"charge": "−2", "formation_energy_eV": {"HSE06": 6.59, "HISS": 7.53, "r²SCAN": 4.8}, "in_HSE06": {"net_spin_moment_mu_B": 0, "atoms": [{"atom": "O231", "bonds_angstrom": {"In18": 2.056, "In19": 2.114, "In13": 2.132, "In15": 2.309}, "bond_angles_degrees": [99.1, 101.2, 104.0, 104.6, 109.2, 133.6], "iao_charge": -0.82}, {"atom": "In18", "bonds_angstrom": {"O231": 2.056, "O56": 2.158, "O64": 2.164, "O76": 2.203, "O57": 2.211, "O50": 2.232}, "iao_charge": 1.22, "iao_charge_in_the_clean_stack": 1.22}, {"atom": "O78", "bonds_angstrom": {"In3": 2.068, "In15": 2.146, "In13": 2.159, "In1": 2.161}, "bond_angles_degrees": [107.7, 107.8, 109.2, 109.4, 109.5, 113.1], "iao_charge": -0.83, "iao_charge_in_the_clean_stack": -0.81}, {"atom": "In19", "bonds_angstrom": {"O231": 2.114, "O61": 2.128, "O60": 2.145, "O75": 2.189, "O53": 2.24, "O50": 2.247}, "iao_charge": 1.21, "iao_charge_in_the_clean_stack": 1.22}], "new_bonds_angstrom": {"In1–O78": 2.16, "In3–O78": 2.07, "In13–O231": 2.13, "In15–O231": 2.31, "In18–O231": 2.06, "In19–O231": 2.11, "Al137–O220": 2.05}, "broken_bonds_angstrom": {"In18–O78": 4.19, "In19–O78": 4.0}, "largest_move_of_a_host_atom_angstrom": {"within 5 Å": 2.29, "beyond": 0.41}, "included_correction_for_periodic_images_eV": 0.12, "near_atoms_angstrom": {"O57": [0.99, -0.03, -0.27], "In27": [0.23, 1.35, 1.26], "In24": [-0.11, -1.52, -1.34], "O63": [-1.23, 0.0, -2.26], "O53": [-1.33, 2.31, 0.18], "O68": [-1.33, 0.38, 2.43], "In25": [2.4, -1.22, 0.88], "O71": [1.45, -0.08, 2.45], "O49": [-1.7, -2.31, 0.03], "O55": [1.06, -2.79, 0.09], "In18": [2.46, 1.31, -1.24], "O50": [1.46, 2.75, 0.14], "In22": [-2.62, 1.37, -1.35], "In32": [-2.67, -1.19, 1.57], "O231": [1.05, 2.21, -2.43], "O52": [-3.62, -0.06, 0.07], "In19": [-0.12, 3.53, -1.26], "O56": [3.78, 0.34, 0.17], "In13": [-0.32, 1.48, -3.9], "O75": [-1.65, 2.82, -2.64], "O76": [3.43, -0.1, -2.61], "O64": [3.82, 2.66, -2.24], "O60": [-1.26, -5.08, -0.31], "O61": [0.97, 5.04, -2.29], "In15": [2.33, 3.76, -3.56], "O78": [1.12, 2.68, -4.96], "In1": [2.41, 1.52, -6.25], "In3": [0.13, 4.07, -6.13]}}, "change of HSE06's formation energy in a cell of twice the area, eV": -0.05, "higher_forms_without_the_electronic_search": {"r²SCAN": [{"eV_higher": 0.21, "net_spin_moment_mu_B": 0, "new_bonds_angstrom": {"In18–O231": 2.05, "In22–O57": 2.23, "In24–O231": 2.13, "In25–O231": 2.12, "In27–O231": 2.4, "In32–O57": 2.13}, "broken_bonds_angstrom": {"In18–O57": 4.24, "In25–O57": 3.83}}]}}], "to_add_to_HSE06's_formation_energies_eV": {"with O from bixbyite In₂O₃ that is in equilibrium with the element In": 2.72}, "charges_tried_and_not_held": {"r²SCAN": {"+1": "the charge or a change of bonds went elsewhere in the stack"}}, "agreement_of_the_functionals": {"formation_energies_of_one_sign": "5 of 5"}, "run_times": ["r²SCAN relaxation in our DFT code (230 atoms): 73 s on 16 vCPUs (AMD EPYC).", "search of the defect's forms with the learned potential PET-MAD, 2 runs (231 atoms): 344 to 387 s each on 16 vCPUs (AMD EPYC).", "r²SCAN single point with a search for lower states in our DFT code (230 atoms): 100 s on 16 vCPUs (AMD EPYC).", "r²SCAN rough single points on the proposed forms in our DFT code, 5 runs (231 atoms): 104 to 134 s each on 16 vCPUs (AMD EPYC 9755, Intel Xeon 6975P-C).", "r²SCAN relaxation in our DFT code, 42 runs (230 to 231 atoms): 10 to 27 s each on one H100.", "relaxations with a learned potential, and not DFT, 6 runs (231 atoms): 5 to 21 s each on one shared H100.", "r²SCAN single point with a search for lower states in our DFT code, 3 runs (231 atoms): 11 to 12 s each on one H100.", "HSE06 relaxation in our DFT code (230 atoms): 186 s on 16 vCPUs (AMD EPYC).", "HSE06 single point with a search for lower states in our DFT code (230 atoms): 371 s on 32 vCPUs (AMD EPYC).", "HSE06 relaxation in our DFT code, 12 runs (231 to 461 atoms): 13 to 86 s each on one H100.", "HSE06 single point with a search for lower states in our DFT code, 10 runs (231 atoms): 29 to 292 s each on one H100.", "HISS single point with a search for lower states in our DFT code, 5 runs (231 atoms): 42 to 51 s each on one H100.", "HISS single point with a search for lower states in our DFT code (230 atoms): 462 s on 32 vCPUs (AMD EPYC).", "TASK single point with a search for lower states in our DFT code, 5 runs (231 atoms): 11 to 12 s each on one H100.", "TASK single point with a search for lower states in our DFT code (230 atoms): 94 s on 16 vCPUs (AMD EPYC).", "HSE06 relaxation in our DFT code (460 atoms): 26 s on one H200."]}